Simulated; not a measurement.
{"conductor": "Al3Lu (L12)", "fault": "superlattice intrinsic stacking fault on (1 1 1), with the vector 1/3[-1 -1 2]", "series": ["Planar faults in Al3Lu (L12)"], "method_of_the_energies": "Plane-wave PAW DFT in our DFT code, at 0 K, without vibrations or spin–orbit coupling. The periodic cell has 72 atoms, and two faults about 21 Å apart, which an inversion makes alike. r²SCAN relaxed its atoms (to 0.015 eV/Å, on a coarser mesh, and without the program's test for saddles) and its third vector. The energies are single points on a mesh of 404 k-points in the whole zone, in 2 layers along the normal, with a Gaussian smearing of 0.15 eV extrapolated to none, and with the search for lower electronic states on. Those in PBEsol and RPBE are on r²SCAN's structures, scaled evenly to each method's own bulk volume. The plane waves fade out smoothly around 450 eV in r²SCAN, 450 eV in PBEsol and 450 eV in RPBE. The fault's energy is the excess over the perfect crystal, on the same k-points in the plane, so that much of their error cancels.", "method_of_the_resistance": "Landauer transmission at zero bias between two semi-infinite perfect crystals, from plane-wave PAW DFT in our DFT code, in r²SCAN, PBEsol and LAK (the meta-GGA of Lebeda, Aschebrock and Kümmel), all on one structure. The junction's potential comes from a slab of 88 atoms, with about 15 Å or more of each crystal, k-points that span 38 Å or more, a Gaussian smearing of 0.1 eV and no search for lower electronic states. The program then solved that slab again with Fermi–Dirac occupations at 300 K, on k-points that it chose for an error of 2% in the resistance (576 inequivalent ones in r²SCAN, where the table of runs counts the first run's). Each crystal's potential comes from a bulk run of its own. The plane waves fade out smoothly around 300 eV in r²SCAN, 300 eV in PBEsol and 570 eV in LAK. The conductance per area, G, is averaged over the electrons' energies at 300 K, with the atoms at rest, and is summed over 2,081 inequivalent k-points in r²SCAN, which the program refined. With G₁ and G₂ the perfect crystals' ballistic conductances, the specific resistance is 1/G − (1/G₁ + 1/G₂)/2, a formula that takes the arriving electrons' directions to be randomised. 1 fΩ m² is 10⁻¹⁵ Ω m². The junction is one fault of the periodic cell, cut midway to the next on each side, and not relaxed again.", "structure_found_by": "The crystal above a plane was moved by the vector. r²SCAN relaxed that from a shaken start, in its smallest repeat. So it's the sharp fault, with no search for a wider or rebuilt one.", "tests": "For four faults in Cu, Ru and NiAl, a cell about 1.5 times as long, on finer meshes, changed the energy by under 1% and the resistance by under 3%. On 15 ordered grain boundaries in 11 conductors, 25 Å of each crystal in the slab changed the resistance by at most 0.5%. As a second code, SIESTA with TBtrans repeated 21 of our smaller general boundaries and faults in PBEsol, on the same structures and by the same formula. Of those, 9 had guests, and all were drawn at random. Our DFT code's whole resistance differed from SIESTA's by a median 0.9%, and by at most 19%.", "lab_check": "We found no usable measurement of the resistance of a boundary or fault in such a compound. On elemental metals' clean boundaries this method missed its lab check, as in earlier studies, since real polycrystals resisted up to several times as much. These energies haven't been compared with measurements.", "geometry": {"r²SCAN_lattice_constants_A": [4.16, 4.16, 4.16], "further_slide_as_it_relaxed_A": 0.0}, "energy_J_m2": {"r²SCAN": 0.146, "PBEsol": 0.171, "RPBE": 0.103}, "resistance": {"r²SCAN": {"specific_resistance_fOhm_m2": 0.583, "conductance_per_fOhm_m2": 0.4128, "perfect_crystal's_ballistic_conductance_per_fOhm_m2": 0.544, "percent_of_channels_reflected": 24.1, "program's_estimate_of_the_k_sum's_error_in_the_conductance_percent": 1.0}, "PBEsol": {"specific_resistance_fOhm_m2": 0.632, "conductance_per_fOhm_m2": 0.4229, "perfect_crystal's_ballistic_conductance_per_fOhm_m2": 0.577, "percent_of_channels_reflected": 26.7, "program's_estimate_of_the_k_sum's_error_in_the_conductance_percent": 1.0}, "LAK": {"specific_resistance_fOhm_m2": 0.574, "conductance_per_fOhm_m2": 0.4129, "perfect_crystal's_ballistic_conductance_per_fOhm_m2": 0.541, "percent_of_channels_reflected": 23.7, "program's_estimate_of_the_k_sum's_error_in_the_conductance_percent": 0.9}}, "its_range_across_methods_as_percent_of_their_mean": 9.6, "resistivity_that_one_such_fault_across_a_line_every_10_nm_would_add_uOhm_cm": {"r²SCAN": 5.83, "PBEsol": 6.32, "LAK": 5.74}, "copper_by_the_same_methods": {"of": "the mean of six asymmetric high-angle grain boundaries", "specific_resistance_fOhm_m2": {"r²SCAN": 0.185, "PBEsol": 0.184, "LAK": 0.19}, "this_one's_over_that": {"r²SCAN": 3.2, "PBEsol": 3.4, "LAK": 3.0}}, "the_fault": {"about": "In r²SCAN, against the perfect crystal with as many atoms. An atom is disturbed if its dozen or so nearest neighbours lie, as a root mean square, over 0.29 Å from their places on either side, where one of the wrong element counts as missing.", "repeat's_area_A2": 30.0, "excess_volume_A3_per_A2": -0.14, "disturbed_atoms_per_nm2": 26.7, "thickness_of_their_layer_A": 2.4, "change_in_pairs_within_3.55_A_per_nm2": {"Al–Al": 0.0, "Al–Lu": 0.0, "Lu–Lu": 0.0}, "shortest_distances_A": {"Al–Al": {"here": 2.71, "in_the_bulk": 2.94}, "Al–Lu": {"here": 2.93, "in_the_bulk": 2.94}, "Lu–Lu": {"here": 4.08, "in_the_bulk": 4.16}}, "roomiest_hole's_distance_to_its_atoms_A": {"here": 2.08, "in_the_bulk": 2.08}}, "structure": {"repeat_in_the_plane_A": [[5.883, 0.0, 0.0], [2.9415, 5.0948, 0.0]], "lower_crystal": {"fills_the_heights_below_A": -1.201, "vectors_A": [[-2.9415, -5.0948, 0.0], [2.9415, -5.0948, 0.0], [0.0, -3.3965, 2.4017]], "atoms_A": [["Lu", 0.0, 3.397, -2.402], ["Al", 1.471, 2.547, 0.0], ["Al", -1.471, 2.547, 0.0], ["Al", 0.0, 5.095, 0.0]]}, "atoms_between_A": [["Al", 1.471, 2.547, 0.0], ["Al", 4.412, 2.547, 0.0], ["Al", 2.942, 0.0, 0.0], ["Lu", 0.0, 0.0, 0.0], ["Lu", 2.94, 1.698, 2.4], ["Al", 4.411, 4.245, 2.402], ["Al", 7.352, 4.245, 2.402], ["Al", 5.881, 1.699, 2.402], ["Al", 4.412, 0.848, 4.805], ["Al", 1.466, 0.848, 4.805], ["Al", 2.939, 3.399, 4.806], ["Lu", 5.88, 3.397, 4.811], ["Al", 1.478, 2.542, 7.194], ["Al", 4.4, 2.542, 7.194], ["Al", 2.939, 0.011, 7.194], ["Lu", -0.002, 0.0, 7.22], ["Al", 4.524, 4.179, 9.553], ["Al", 7.237, 4.179, 9.553], ["Al", 5.88, 1.83, 9.553], ["Lu", 2.939, 1.698, 9.613], ["Lu", -0.002, -0.001, 11.867], ["Al", 7.237, 2.613, 11.927], ["Al", 4.524, 2.613, 11.927], ["Al", 5.88, 4.962, 11.927], ["Lu", 2.939, 1.698, 14.259], ["Al", 4.4, 4.251, 14.286], ["Al", 7.361, 4.251, 14.286], ["Al", 5.88, 1.687, 14.286], ["Lu", 5.88, 3.397, 16.668], ["Al", 4.407, 0.851, 16.674], ["Al", 2.938, 3.395, 16.674], ["Al", 1.47, 0.851, 16.674], ["Al", 1.466, 2.549, 19.077], ["Al", 4.408, 2.549, 19.077], ["Al", 2.937, 0.0, 19.077], ["Lu", -0.004, 0.001, 19.079], ["Al", 4.406, 4.247, 21.479], ["Al", 7.348, 4.247, 21.479], ["Al", 5.877, 1.7, 21.479], ["Lu", 2.935, 1.7, 21.479]], "upper_crystal": {"fills_the_heights_above_A": 22.68, "vectors_A": [[-2.9415, -5.0948, 0.0], [2.9415, -5.0948, 0.0], [0.0, -3.3965, 2.4017]], "atoms_A": [["Lu", -0.006, 0.002, 19.078], ["Al", 1.465, -0.847, 21.479], ["Al", -1.477, -0.847, 21.479], ["Al", -0.006, 1.7, 21.479]]}}, "run_times": ["r²SCAN relaxation of the bulk, in our DFT code (4 atoms): 10 s on one H100.", "r²SCAN relaxation of the faulted cell, in our DFT code (72 atoms): 94 s on 16 vCPUs (AMD EPYC).", "r²SCAN single points of the grains' perfect crystals, in our DFT code, 2 runs (4 atoms): 9 to 160 s each on 16 vCPUs (AMD EPYC 9R45, Intel Xeon 6975P-C).", "r²SCAN single point of the bicrystal, in our DFT code (72 atoms): 35 s on one H100.", "PBEsol relaxation of the bulk, in our DFT code (4 atoms): 11 s on 16 vCPUs (Intel Xeon).", "PBEsol single point of the bicrystal, in our DFT code (72 atoms): 30 s on one H100.", "PBEsol single points of the grains' perfect crystals, in our DFT code (4 atoms): 99 s on 16 vCPUs (Intel Xeon 6975P-C).", "RPBE relaxation of the bulk, in our DFT code (4 atoms): 8 s on 16 vCPUs (AMD EPYC).", "RPBE single point of the bicrystal, in our DFT code (72 atoms): 32 s on one H100.", "RPBE single points of the grains' perfect crystals, in our DFT code (4 atoms): 185 s on 16 vCPUs (Intel Xeon Platinum 8259CL).", "r²SCAN transmission in our DFT code (88 atoms): 165 s on one H100.", "PBEsol transmission in our DFT code (88 atoms): 143 s on one H100.", "LAK transmission in our DFT code (88 atoms): 604 s on one H100."]}